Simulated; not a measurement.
{"formula": "SiO2", "space_group": "P4_12_12", "property": "shifts of the vibrations at Γ with pressure", "method": {"name": "harmonic modes at Γ, from force constants by perturbation theory in r²SCAN, in cells with 2% less and more volume, with the shape and atoms relaxed", "program": "The DFT code, with our own scripts for the modes and their slopes", "known_error": "In our tests on 14 insulators without moments, half of 62 measured slopes, all under 10 cm⁻¹ per GPa, were met within 0.4, and nine in ten within 1.1."}, "notes": ["A Grüneisen parameter is −d ln ν/d ln V, and a slope is that times the frequency over the bulk modulus, both at zero pressure and 0 K.", "Under 50 cm⁻¹ neither a Grüneisen parameter nor a slope counts as a value, since a small error in the forces can change them much.", "In our tests, two codes' Grüneisen parameters differed by up to 0.15 for lines above 170 cm⁻¹, and mostly by up to 0.4 for those from 90 to 150, and none under 90 was compared. For a line near 90 cm⁻¹ that pressure softens fast, they were −5.9 and −4.4.", "Polar modes are taken at their transverse frequencies.", "The remaining notes are on the crystal's structure and ground state.", "A real form can lie above another if it is made at high pressure or temperature. DFT can also misrank two forms, as r²SCAN puts rutile above anatase, and hcp Co above bcc.", "The gap in r²SCAN is typically 20 to 30% too narrow, by our tests."], "caution": "The crystal's structure or ground state is in some doubt; see the notes after the results.", "structure": {"cell": {"a": 4.984, "c": 6.926}, "sites": [["Si", "4a", 0.1982, 0.1982, 0], ["O", "8b", 0.1081, 0.7616, 0.4309]], "relaxed_in": "r²SCAN", "starting_structure": "a measured one from the Crystallography Open Database"}, "values": {"highest_mode_slope_cm-1_per_GPa": -15.0, "highest_mode_gruneisen_parameter": -0.19, "least_gruneisen_parameter_of_modes_from_50_cm-1": -0.24, "modes": [{"frequency_cm-1": 48, "symmetry": "B1", "allowed_in": "Raman", "gruneisen_parameter": null, "slope_cm-1_per_GPa": null, "kinetic_energy_and_motion": "O 98%"}, {"frequency_cm-1": 119, "symmetry": "B1", "allowed_in": "Raman", "gruneisen_parameter": 2.0, "slope_cm-1_per_GPa": 15.9, "kinetic_energy_and_motion": "O 67%, Si 33%"}, {"frequency_cm-1": 151, "symmetry": "E", "allowed_in": "Raman and infrared", "gruneisen_parameter": 2.1, "slope_cm-1_per_GPa": 21.5, "kinetic_energy_and_motion": "O 87%"}, {"frequency_cm-1": 228, "symmetry": "A1", "allowed_in": "Raman", "gruneisen_parameter": 1.46, "slope_cm-1_per_GPa": 22.1, "kinetic_energy_and_motion": "Si 51%, O 49%"}, {"frequency_cm-1": 273, "symmetry": "E", "allowed_in": "Raman and infrared", "gruneisen_parameter": 0.09, "slope_cm-1_per_GPa": 1.6, "kinetic_energy_and_motion": "O 100%"}, {"frequency_cm-1": 283, "symmetry": "B2", "allowed_in": "Raman", "gruneisen_parameter": -0.14, "slope_cm-1_per_GPa": -2.7, "kinetic_energy_and_motion": "O 91%"}, {"frequency_cm-1": 293, "symmetry": "A2", "allowed_in": "infrared", "gruneisen_parameter": -0.17, "slope_cm-1_per_GPa": -3.4, "kinetic_energy_and_motion": "O 85%"}, {"frequency_cm-1": 366, "symmetry": "A1", "allowed_in": "Raman", "gruneisen_parameter": -0.03, "slope_cm-1_per_GPa": -0.6, "kinetic_energy_and_motion": "O 98%"}, {"frequency_cm-1": 378, "symmetry": "B1", "allowed_in": "Raman", "gruneisen_parameter": 0.33, "slope_cm-1_per_GPa": 8.2, "kinetic_energy_and_motion": "Si 52%, O 48%"}, {"frequency_cm-1": 382, "symmetry": "E", "allowed_in": "Raman and infrared", "gruneisen_parameter": 0.44, "slope_cm-1_per_GPa": 11.2, "kinetic_energy_and_motion": "O 78%, Si 22%"}, {"frequency_cm-1": 419, "symmetry": "A1", "allowed_in": "Raman", "gruneisen_parameter": 1.18, "slope_cm-1_per_GPa": 32.9, "kinetic_energy_and_motion": "O 76%, Si 24%"}, {"frequency_cm-1": 444, "symmetry": "B2", "allowed_in": "Raman", "gruneisen_parameter": 0.6, "slope_cm-1_per_GPa": 17.6, "kinetic_energy_and_motion": "O 95%"}, {"frequency_cm-1": 470, "symmetry": "E", "allowed_in": "Raman and infrared", "gruneisen_parameter": 0.38, "slope_cm-1_per_GPa": 11.9, "kinetic_energy_and_motion": "O 71%, Si 29%"}, {"frequency_cm-1": 495, "symmetry": "A2", "allowed_in": "infrared", "gruneisen_parameter": 0.43, "slope_cm-1_per_GPa": 14.2, "kinetic_energy_and_motion": "O 69%, Si 31%"}, {"frequency_cm-1": 617, "symmetry": "E", "allowed_in": "Raman and infrared", "gruneisen_parameter": 0.31, "slope_cm-1_per_GPa": 12.5, "kinetic_energy_and_motion": "Si 62%, O 38%"}, {"frequency_cm-1": 782, "symmetry": "B1", "allowed_in": "Raman", "gruneisen_parameter": 0.25, "slope_cm-1_per_GPa": 13.0, "kinetic_energy_and_motion": "Si 89%; stretches Si–O"}, {"frequency_cm-1": 786, "symmetry": "B2", "allowed_in": "Raman", "gruneisen_parameter": 0.18, "slope_cm-1_per_GPa": 9.6, "kinetic_energy_and_motion": "Si 85%"}, {"frequency_cm-1": 787, "symmetry": "A2", "allowed_in": "infrared", "gruneisen_parameter": 0.19, "slope_cm-1_per_GPa": 10.1, "kinetic_energy_and_motion": "Si 83%, O 17%"}, {"frequency_cm-1": 793, "symmetry": "E", "allowed_in": "Raman and infrared", "gruneisen_parameter": 0.32, "slope_cm-1_per_GPa": 17.1, "kinetic_energy_and_motion": "Si 82%, O 18%; stretches Si–O"}, {"frequency_cm-1": 1082, "symmetry": "A1", "allowed_in": "Raman", "gruneisen_parameter": -0.12, "slope_cm-1_per_GPa": -8.5, "kinetic_energy_and_motion": "O 77%, Si 23%; stretches Si–O"}, {"frequency_cm-1": 1085, "symmetry": "E", "allowed_in": "Raman and infrared", "gruneisen_parameter": -0.11, "slope_cm-1_per_GPa": -7.9, "kinetic_energy_and_motion": "O 77%, Si 23%; stretches Si–O"}, {"frequency_cm-1": 1085, "symmetry": "B1", "allowed_in": "Raman", "gruneisen_parameter": -0.11, "slope_cm-1_per_GPa": -7.8, "kinetic_energy_and_motion": "O 77%, Si 23%; stretches Si–O"}, {"frequency_cm-1": 1088, "symmetry": "A2", "allowed_in": "infrared", "gruneisen_parameter": -0.08, "slope_cm-1_per_GPa": -5.5, "kinetic_energy_and_motion": "O 76%, Si 24%; stretches Si–O"}, {"frequency_cm-1": 1135, "symmetry": "B2", "allowed_in": "Raman", "gruneisen_parameter": -0.24, "slope_cm-1_per_GPa": -17.9, "kinetic_energy_and_motion": "O 100%; stretches Si–O"}, {"frequency_cm-1": 1199, "symmetry": "E", "allowed_in": "Raman and infrared", "gruneisen_parameter": -0.19, "slope_cm-1_per_GPa": -15.0, "kinetic_energy_and_motion": "O 78%, Si 22%; stretches Si–O"}], "bulk_modulus_GPa": 15, "percent_change_of_axes_for_1_percent_of_volume": {"a": 0.29, "c": 0.41}}, "measured": ["The measured highest infrared-active phonon that isn't an LO mode is 1196 cm⁻¹, by infrared spectroscopy, on a powder (quoted by Coh and Vanderbilt, arXiv:0806.3737, 2008).", "A measured frequency includes anharmonicity, which a harmonic one leaves out, and a mode that the measurement doesn't see can lie higher.", "Measured: bulk modulus 11.5 GPa (single crystal, X-ray diffraction under pressure).", "Measured: bulk modulus 11.5 GPa (α-cristobalite (cristobalite I)).", "Measured: bulk modulus 16.4 GPa (Hill average of Brillouin-scattering elastic constants)."], "ground_state": {"method": "r²SCAN", "program": "dft", "energy_above_hull_meV_per_atom": 7, "magnetic_order": "none"}, "notes_on_the_results": {"notes": ["The line at 48 cm⁻¹ moves too unevenly on the two sides to have a single slope. Squeezing and stretching give Grüneisen parameters of 7.93 and 2.94. Any other figure for such a line is the mean of the two sides', and counts as no value.", "A separate calculation of its harmonic spectrum, by frozen waves, found no imaginary mode at its own wavevectors.", "The remaining notes are on the crystal's structure and ground state.", "The crystal lies 7 meV per atom above another structure of this formula, a measured one (COD 9005017) in space group P3_221."]}, "run_times": {"this_property": ["r²SCAN relaxation in a fixed cell, 5 runs (12 atoms, 216 k-points): from 5 s (2 steps) to 9 s (4 steps) on 16 vCPUs (AMD EPYC), summing to 35 s.", "r²SCAN DFPT Γ-point phonons with their ground state, 3 runs (12 atoms, 64 k-points): 11 to 14 s each on 16 vCPUs (AMD EPYC), summing to 36 s.", "Together these used 19 vCPU-minutes."]}}